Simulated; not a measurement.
{"formula": "RhPoAt", "space_group": "C2/m", "property": "one free layer's structure and bands, and the energy to peel it off the crystal", "method": {"name": "r²SCAN+rVV10, with HSE06 for the gap that is marked so", "program": "dft", "known_error": "In our tests its exfoliation energies lay within the wide scatter of measurements for three crystals and 35% under the one measurement for a fourth, the gaps of 11 monolayers were on average a fifth narrower than tunnelling spectra give on a substrate (which itself narrows them), and the ionisation energies of three dichalcogenides were within 0.15 eV of the usual values on a substrate, so that with the narrow gaps their affinities came out 0.4 to 0.6 eV too large, while wide-gap BN's ionisation energy was 1.5 eV too small. Those tests were all without HSE06."}, "notes": ["X lies along the layer's a, and Y along its b.", "The layer's other figures leave out spin–orbit coupling.", "The layer was relaxed with about 14 Å of vacuum between its images, keeping its symmetry, and wasn't tested for distortions or unstable vibrations. Its cell is converged to about 0.3% by its stress, with any steps made between relaxations in fixed cells.", "The space group and the ground state are the bulk crystal's, as are the sizes of the errors in the later notes, though their warnings about the method hold for the layer too.", "The remaining notes are on the crystal's structure and ground state.", "Nearly all the compounds of At and Po from which the hull is built are copies of like elements' compounds, so a missing competing phase is likelier than usual.", "Spin–orbit coupling, left out unless a result names it, is strong in At. In our r²SCAN tests it raised four astatides' formation energies by 0.2 eV per At atom, lowered KAtF₄'s by as much, and narrowed the astatides' gaps by up to 0.9 eV."], "caution": "Some of these results are doubtful; see the notes after them.", "values": {"exfoliation_energy_meV_per_Å2": 20.3, "exfoliation_energy_meV_per_atom": 97, "layer_band_gap_eV": 0.89, "layer_gap_is_direct": false, "layer_least_direct_gap_eV": 1.05, "layer_valence_top_at": "a point 0.4 of the way from Γ to Y", "layer_conduction_bottom_at": "Y", "layer_band_gap_hse06_eV": 1.21, "layer_band_gap_with_spin_orbit_eV": 0.14, "layer_ionisation_energy_eV": 4.82, "layer_electron_affinity_eV": 3.93, "layer_magnetic_order": "none", "layer_thickness_between_outermost_nuclei_Å": 3.25, "layer_strain_when_freed_percent": {"least": -1.1, "greatest": -0.9}, "layer_spacing_in_the_crystal_Å": 6.23, "shortest_contact_between_layers_Å": 3.95}, "structure": {"free_layer": {"layer_group_in_its_standard_setting": "p2_1/m11", "cell": {"a": 3.967, "b": 7.086, "gamma": 90.0}, "columns": ["element", "x", "y", "height_Å"], "atoms": [["Rh", 0.25, 0.7452, -0.003], ["Rh", 0.75, 0.2548, 0.003], ["Po", 0.75, 0.578, -1.376], ["Po", 0.25, 0.422, 1.376], ["At", 0.25, 0.0793, -1.627], ["At", 0.75, 0.9207, 1.627]], "relaxed_in": "r²SCAN+rVV10"}, "bulk_crystal": {"cell": {"a": 14.39, "b": 4.004, "c": 7.163, "beta": 120.09}, "sites": [["Rh", "4i", 0.2516, 0, 0.2461], ["Po", "4i", 0.3586, 0, 0.029], ["At", "4i", 0.1216, 0, 0.445]], "relaxed_in": "r²SCAN+rVV10", "starting_structure": "a guess, made by putting other elements into another crystal's structure, with its cell estimated from like compounds, by learned potentials and a fit to DFT's volumes"}}, "ground_state": {"method": "r²SCAN+rVV10", "program": "dft", "energy_above_hull_meV_per_atom": 0, "magnetic_order": "none"}, "notes_on_the_results": {"notes": ["Where the edges lie is less sure than the gap, since other valleys may come close.", "In HSE06, by the DFT code, at the same positions and without spin–orbit coupling, the layer's gap is 1.21 eV, indirect by 0.34 eV. The crystal's gap in HSE06 is 0.18 eV.", "In the DFT code's r²SCAN+rVV10, the layer's gap is 0.14 eV with spin–orbit coupling and 0.89 eV without. The gaps alone don't show whether it has inverted the bands.", "The shortest contact between the crystal's layers is At–At, which may be partly a chemical bond, unlike those in the van der Waals crystals of our tests.", "The remaining notes are on the crystal's structure and ground state.", "The ground state's bands, in r²SCAN+rVV10, touch or overlap only slightly, and that functional can close a real gap.", "Spin–orbit coupling takes the ground state's density of states at the Fermi level from 0.04 to 0.28 per eV per atom."]}, "run_times": {"this_property": ["r²SCAN+rVV10 single point, 10 runs (6 atoms, 1,232 k-points): 25 s to 1.9 min each on 16 vCPUs, summing to 12 min.", "r²SCAN+rVV10 single point, 3 runs (6 atoms, cell with vacuum): from 38 s (16 k-points) to 80 s (112 k-points) on 4 vCPUs (Intel Xeon), summing to 2.9 min.", "r²SCAN+rVV10 relaxation in a fixed cell, 4 runs (6 atoms, 112 k-points, cell with vacuum, 5 steps): 55 s to 2.1 min each on 16 vCPUs, summing to 6.0 min.", "r²SCAN+rVV10 single point with band energies, 4 runs (6 atoms, cell with vacuum): from 12 s (40 k-points, bands at 55 k-points) to 34 s (40 k-points, bands at 54 k-points) on 16 vCPUs, summing to 99 s.", "r²SCAN+rVV10 single point with band energies, 4 runs (6 atoms, cell with vacuum): from 47 s (18 k-points, bands at 17 k-points) to 70 s (40 k-points, bands at 37 k-points) on 4 vCPUs (Intel Xeon), summing to 3.9 min.", "HSE06 single point with band energies (6 atoms, 30 k-points, bands at 7 k-points): 44 s on 32 vCPUs (Intel Xeon).", "HSE06 single point with band energies, 2 runs (6 atoms, 108 k-points, bands at 5 k-points): 37 to 53 s each on 16 vCPUs.", "r²SCAN+rVV10+SOC single point with band energies, 2 runs (6 atoms, 16 k-points, cell with vacuum): 74 s (bands at 15 k-points) and 16 min (with a search for the band edges over many further k-points) on 16 vCPUs (Intel Xeon).", "Together these used 11 vCPU-hours."]}}